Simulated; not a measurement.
{"formula": "Sn3TeSe8", "space_group": "R-3m", "property": "point defect", "of": {"defect": "Sb on Sn's site"}, "method": {"name": "r²SCAN+rVV10 supercell at one k-point, searched from several starting structures in PBEsol, corrected for its size, and set against HSE06's band edges", "program": "VASP 6.6.1, with our DFT code for the band edges and the permittivity, and pydefect 0.10.1 for the correction", "known_error": "Twenty donors' levels were 0.15 eV from measured ones on average, but the seven deeper than 0.1 eV were 0.4 off and the worst 1.4; formation energies were 0.5 eV off for Schottky and Frenkel pairs, nearly all in halides, and a like calculation of neutral oxygen vacancies was 0.8 eV off; those tests had no host whose gap r²SCAN closes."}, "caution": "Some of these results are doubtful; see the notes after them.", "structure": {"cell": {"a": 7.705, "c": 18.905}, "sites": [["Sn", "9d", 0.5, 0, 0.5], ["Te", "3b", 0, 0, 0.5], ["Se", "6c", 0, 0, 0.2492], ["Se", "18h", 0.1618, 0.8382, 0.0815]], "relaxed_in": "r²SCAN+rVV10", "starting_structure": "a calculated one from the Alexandria database"}, "values": {"host_band_gap_eV": 0.3, "stable_charges": [1, 0, -1], "transition_levels": [{"charges": "+1/0", "above_valence_band_eV": 0.13, "below_conduction_band_eV": 0.17}, {"charges": "0/-1", "above_valence_band_eV": 0.26, "below_conduction_band_eV": 0.05}], "formation_energy_with_fermi_level_at_valence_band_top_eV": {"+1": 0.08, "0": 0.22, "-1": 0.47}, "formation_energy_with_fermi_level_in_mid_gap_eV": 0.22, "growth_for_these_energies": {"favours_the_defect": "most", "chemical_potentials_from_elements_at_0_K_eV": {"Sb": -0.73, "Sn": -1.33}, "in_equilibrium_with": ["the phases into which the crystal would decompose, in its place", "solid SnSe₂ from the Materials Project", "solid SbSe₂ (structure by analogy)"]}, "unpaired_electrons": {"+1": 0, "0": 1, "-1": 0}}, "ground_state": {"method": "r²SCAN+rVV10", "program": "our DFT code", "energy_above_hull_meV_per_atom": 14, "magnetic_order": "none"}, "notes_on_the_results": {"notes": ["Charges from +1 to −1 were calculated, in a supercell of 48 atoms whose images lie 10.9 Å apart. There, at one mean-value k-point, away from Γ, VASP relaxed eleven defect structures with PBEsol, and then, with r²SCAN+rVV10, the best at each charge that the defect held. A relaxation stops, often at its first step in the second functional, once it is predicted to gain under 4 meV more in the first or 8 meV in the second, and that gain is counted. One that runs out of steps may have up to 50 meV left. The size correction (after Kumagai and Oba) uses a static permittivity of 7 to 35 by axis, from our DFT code's perturbation theory with r²SCAN. That functional gives this crystal next to no gap, so the permittivity is a rough one, from a coarse k-mesh that avoids the points of high symmetry. Of two sites it is on the one that is lowest at a charge of +1, by 0.02 eV in PBEsol. Its other charges were started only there, and on another site its levels may differ.", "Aligned by the mean electrostatic potential, HSE06's valence-band top lies 0.13 eV below r²SCAN+rVV10's, and its conduction-band bottom 0.17 eV above r²SCAN+rVV10's, whose gap is 0.01 eV with the supercell's settings. Since its bands meet or nearly do, r²SCAN+rVV10's edges needn't be the same states as HSE06's, so whatever rests on them is rough. Spin–orbit coupling is left out, and may narrow that gap by up to a few tenths of an eV. Unless it is said below, a deep level stays put while those edges move, so its depth changes by that edge's shift.", "At a charge of +1, it has 6 Se at 2.69 to 2.72 Å, where Sn had 6 Se at 2.72 Å. At a charge of 0, with one unpaired electron and 71% of the atoms' spin on one Sb and six Se, it has 6 Se at 2.76 Å, where Sn had 6 Se at 2.72 Å. At a charge of −1, it has 6 Se at 2.83 Å, where Sn had 6 Se at 2.72 Å.", "These energies put the crystal 14 meV per atom above its competing phases of other formulas, which is within the functional's error, so it is taken as level with them, which narrows the chemical potentials' range or fixes them.", "Not every starting structure settled in the search for a distortion that traps an electron at a charge of +1, so a lower state at a charge of 0 may have been missed.", "The level (0/−1) lies inside r²SCAN's own conduction band, and would leave the gap if it moved with that edge to HSE06's. The level (0/−1) lies so near the conduction-band bottom that the charge −1 may not be stable. The charge 0 is stable by only 0.06 eV, which is within this method's error, so it may not be stable at all. Only the nearest neighbours are listed, so longer bonds may be left out.", "The remaining notes are on the crystal's structure and ground state.", "The crystal's relaxation began in space group C2/m with 12 atoms in the primitive cell, and ended within 0.03 Å of the higher symmetry of space group R-3m.", "The ground state's bands, in r²SCAN+rVV10, touch or overlap only slightly, and that functional can close a real gap."]}, "run_times": {"this_property": ["Our DFT code, r²SCAN single point, 2 runs (12 atoms): 13 s (3×3×3 k-mesh) and 33 s (5×5×5 k-mesh) on 4 vCPUs (Intel Xeon).", "Our DFT code, r²SCAN single point (12 atoms, 300 k-points): 24 s on 16 vCPUs (Intel Xeon).", "Our DFT code, r²SCAN single point with band energies, 3 runs (12 atoms, 5×5×5 k-mesh): from 11 s (bands at 30 k-points) to 26 s (bands at 240 k-points) on 16 vCPUs (Intel Xeon), summing to 50 s.", "Our DFT code, r²SCAN single point with band energies (12 atoms, 4×4×4 k-mesh, bands at 4 k-points): 20 s on 4 vCPUs (Intel Xeon).", "Our DFT code, HSE06 single point with band energies (12 atoms, 48 k-points, bands at 2 k-points): 3.5 min on 16 vCPUs (Intel Xeon).", "Our DFT code, r²SCAN DFPT permittivity and Born charges with their ground state (12 atoms, 3×3×3 k-mesh): 4.4 min on 16 vCPUs (Intel Xeon).", "Our DFT code, r²SCAN DFPT Γ-point phonons with their ground state (12 atoms, 3×3×3 k-mesh): 14 min on 16 vCPUs (Intel Xeon).", "pydefect, finite-size charge corrections, 11 runs: 2 to 4 s each on 4 vCPUs (Intel Xeon), summing to 31 s.", "Its runs, timed or not, include those on the perfect crystal, and any on an element, but not those behind its hull of competing phases."]}}